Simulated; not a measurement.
{"formula": "AgAlO2", "space_group": "Pna2_1", "property": "Seebeck coefficient against doping and temperature", "of": {"carriers": "electrons"}, "method": {"name": "Boltzmann equation at a constant relaxation time, on r²SCAN's bands with spin–orbit coupling", "program": "The DFT code and BoltzTraP2 26.3.1"}, "notes": ["BoltzTraP2 interpolated the bands from 121 k-points that symmetry leaves distinct, and misses further points near the edges by about 1 meV.", "Each mass is that of one parabolic band with as many electrons and the same conductivity or Seebeck coefficient. Those are of the electrons alone, and count the undoped crystal's own among them.", "The values without an axis are for grains of all orientations side by side.", "While one sign of carrier conducts, the coefficient depends on how the relaxation time changes with energy, and not on its length. The second set of values has scattering in proportion to the density of states, which in doped crystals missed measurements by more, nearly always falling short, and sometimes had the wrong sign.", "The highest power factor is sought among the dopings of 10¹⁷ to 10²¹ per cm³ that give the coefficient the carriers' own sign, and leave the Fermi level within 0.5 eV of the gap.", "Doping only moves the Fermi level in the static crystal's bands, which is crude at 10²¹ per cm³. Phonon drag and polarons are left out, and whether the crystal can be so doped or so heated isn't calculated.", "The remaining notes are on the crystal's structure and ground state.", "A real form can lie above another if it is made at high pressure or temperature. DFT can also misrank two forms, as r²SCAN puts rutile above anatase, and hcp Co above bcc.", "r²SCAN puts Cu's and Ag's filled d levels too high, so such a compound's gap is typically 0.8 to 1.5 eV too narrow, and can close."], "caution": "Some of these results are doubtful; see the notes after them.", "values": {"net_doping_per_cm3": [1e+18, 1e+19, 1e+20, 1e+21], "seebeck_coefficient_microvolt_per_K": {"300 K": [-373, -185, -55, null], "600 K": [-463, -269, -104, null], "900 K": [-515, -321, -143, null]}, "seebeck_coefficient_with_scattering_by_density_of_states_microvolt_per_K": {"300 K": [-323, -144, -34, null], "600 K": [-414, -222, -69, null], "900 K": [-465, -271, -101, null]}, "seebeck_coefficient_by_axis_microvolt_per_K": {"a": {"300 K": [-373, -185, -55, null], "600 K": [-464, -269, -104, null], "900 K": [-516, -322, -143, null]}, "b": {"300 K": [-372, -185, -55, null], "600 K": [-462, -268, -103, null], "900 K": [-514, -320, -141, null]}, "c": {"300 K": [-373, -185, -55, null], "600 K": [-464, -269, -104, null], "900 K": [-516, -322, -143, null]}}, "conductivity_over_relaxation_time_1e18_per_ohm_m_s": {"300 K": [0.071, 0.71, 6.7, null], "600 K": [0.069, 0.69, 6.6, null], "900 K": [0.068, 0.67, 6.4, null]}, "conductivity_over_relaxation_time_by_axis_1e18_per_ohm_m_s": {"a": {"300 K": [0.06, 0.6, 5.6, null], "600 K": [0.058, 0.58, 5.6, null], "900 K": [0.057, 0.56, 5.5, null]}, "b": {"300 K": [0.082, 0.82, 7.6, null], "600 K": [0.079, 0.79, 7.5, null], "900 K": [0.078, 0.76, 7.3, null]}, "c": {"300 K": [0.071, 0.71, 6.7, null], "600 K": [0.069, 0.69, 6.6, null], "900 K": [0.069, 0.67, 6.5, null]}}, "undoped_seebeck_coefficient_microvolt_per_K": {"900 K": -645}, "undoped_seebeck_coefficient_with_scattering_by_density_of_states_microvolt_per_K": {"900 K": -653}, "undoped_seebeck_coefficient_by_axis_microvolt_per_K": {"a": {"900 K": -674}, "b": {"900 K": -654}, "c": {"900 K": -612}}, "undoped_conductivity_over_relaxation_time_1e18_per_ohm_m_s": {"900 K": 0.0078}, "undoped_conductivity_over_relaxation_time_by_axis_1e18_per_ohm_m_s": {"a": {"900 K": 0.0065}, "b": {"900 K": 0.0089}, "c": {"900 K": 0.0081}}, "undoped_carriers_of_each_sign_per_cm3": {"900 K": 1.1e+17}, "fermi_level_above_the_conduction_band_bottom_eV": {"300 K": [-0.04, 0.03, 0.19, null], "600 K": [-0.15, -0.02, 0.18, null], "900 K": [-0.27, -0.09, 0.16, null]}, "conductivity_mass_in_electron_masses": {"300 K": [0.4, 0.4, 0.42, null], "600 K": [0.41, 0.41, 0.43, null], "900 K": [0.42, 0.42, 0.44, null]}, "seebeck_mass_in_electron_masses": {"300 K": [0.39, 0.39, 0.4, null], "600 K": [0.4, 0.4, 0.4, null], "900 K": [0.4, 0.4, 0.41, null]}, "highest_power_factor_over_relaxation_time_1e10_W_per_m_K2_s": {"300 K": 2.6, "600 K": 7.2, "900 K": 13}, "doping_at_that_power_factor_per_cm3": {"300 K": 2e+19, "600 K": 6e+19, "900 K": 1e+20}, "seebeck_coefficient_at_that_power_factor_microvolt_per_K": {"300 K": -131, "600 K": -134, "900 K": -133}, "gap_of_these_bands_eV": 1.23}, "structure": {"cell": {"a": 5.395, "b": 6.97, "c": 5.417}, "sites": [["Ag", "4a", 0.053, 0.135, 0], ["Al", "4a", 0.0643, 0.6245, -0.0002], ["O", "4a", 0.0313, 0.5682, 0.3145], ["O", "4a", 0.1217, 0.1735, 0.4355]], "relaxed_in": "r²SCAN", "starting_structure": "a measured one from the Crystallography Open Database"}, "ground_state": {"method": "r²SCAN", "program": "dft", "energy_above_hull_meV_per_atom": 83, "magnetic_order": "none"}, "notes_on_the_results": {"notes": ["The bands have a gap of 1.23 eV, against a gap of 1.28 eV without spin–orbit coupling.", "Within 0.3 eV of their bottom, the conduction bands have minima at Γ (one valley).", "The undoped values hang on the gap, and the coefficient above all on the assumption that electrons and holes have the same relaxation time. At 300 and 600 K the gap is too wide for the sums to give them.", "A null Seebeck coefficient at one doping is where the Fermi level would lie over 0.5 eV beyond the gap, which wasn't calculated.", "The remaining notes are on the crystal's structure and ground state.", "The crystal lies 83 meV per atom above another structure of this formula, a measured one (COD 1509232) in space group P6_3/mmc."], "on_the_method": {"known_error": "In our only tests with gaps over 1 eV in r²SCAN, on three oxides and TiCoSb, whose gaps reach 2.2 eV, it fell short of all 14 measured coefficients, typically by a third."}}, "run_times": {"this_property": ["r²SCAN+SOC single point with band energies, 3 runs (16 atoms, 54 k-points): from 24 s (bands at 29 k-points) to 39 s (bands at 87 k-points) on 16 vCPUs (AMD EPYC), summing to 91 s.", "BoltzTraP2, band interpolation and Boltzmann transport (16 atoms, 26 bands, 121 irreducible k-points): 8 s on 4 vCPUs (AMD EPYC).", "BoltzTraP2, band interpolation and search for valleys (16 atoms, 26 bands, 121 irreducible k-points): 3 s on 4 vCPUs (Intel Xeon).", "Together these used 25 vCPU-minutes."]}}